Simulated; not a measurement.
{"formula": "NiVO3", "space_group": "P-1", "property": "infrared spectrum", "method": {"name": "r²SCAN+U (U = 2.4 eV on Ni and 1 eV on V), from the harmonic vibrations at Γ and the Born charges, with those charges from Berry phases, and with the electronic permittivity in HSE06", "program": "dft", "known_error": "In our tests of r²SCAN on 200 measured infrared and Raman lines of 41 crystals, half of the frequencies were within 1.6% and nine in ten within 7%, soft ones worst, but no intensity was compared with a measurement; none of those tests was on a magnet."}, "notes": ["In our tests HSE06's electronic permittivity was 5% below the measured one in MnO, and 7 to 25% below PBEsol+U's in four oxides.", "By symmetry, the optical modes are 15Ag, seen in Raman spectra alone; and 12Au, seen in infrared spectra alone.", "Only a few kinds of bond are examined in naming a mode's motion, so it may also stretch others.", "The lines are at their harmonic, transverse frequencies. Stability away from Γ wasn't calculated. Intensities are areas, averaged over directions and for a mole of the formula as it's written. A relative one has the largest as 100, and is null where symmetry forbids the line. Only the main shares of the kinetic energy are given.", "The remaining notes are on the crystal's structure and ground state.", "In our tests on oxides, the gap in r²SCAN with a U missed measured ones by 0.5 eV on average, and was about as often too wide as too narrow.", "r²SCAN+U can choose the wrong magnetic order, or give one to a crystal that really has none."], "caution": "Some of these results are doubtful; see the notes after them.", "values": {"infrared_active_lines": 12, "strongest_line_cm-1": 490, "its_intensity_km_per_mol": 844, "total_intensity_km_per_mol": 5426, "highest_polar_longitudinal_frequency_cm-1": 835, "lines": [{"frequency_cm-1": 185, "symmetry": "Ag", "relative_intensity": null, "raman_active": true, "kinetic_energy": "Ni 68%, V 29%"}, {"frequency_cm-1": 220, "symmetry": "Ag", "relative_intensity": null, "raman_active": true, "kinetic_energy": "Ni 75%, V 20%"}, {"frequency_cm-1": 229, "symmetry": "Au", "relative_intensity": 2, "raman_active": false, "kinetic_energy": "Ni 53%, V 43%"}, {"frequency_cm-1": 234, "symmetry": "Ag", "relative_intensity": null, "raman_active": true, "kinetic_energy": "Ni 67%, O 17%, V 16%"}, {"frequency_cm-1": 242, "symmetry": "Au", "relative_intensity": 4, "raman_active": false, "kinetic_energy": "Ni 45%, V 42%"}, {"frequency_cm-1": 244, "symmetry": "Ag", "relative_intensity": null, "raman_active": true, "kinetic_energy": "Ni 49%, V 40%"}, {"frequency_cm-1": 271, "symmetry": "Ag", "relative_intensity": null, "raman_active": true, "kinetic_energy": "O 83%"}, {"frequency_cm-1": 271, "symmetry": "Au", "relative_intensity": 81, "raman_active": false, "kinetic_energy": "Ni 45%, O 44%"}, {"frequency_cm-1": 302, "symmetry": "Au", "relative_intensity": 47, "raman_active": false, "kinetic_energy": "O 79%, Ni 20%"}, {"frequency_cm-1": 307, "symmetry": "Ag", "relative_intensity": null, "raman_active": true, "kinetic_energy": "V 52%, O 45%"}, {"frequency_cm-1": 320, "symmetry": "Ag", "relative_intensity": null, "raman_active": true, "kinetic_energy": "O 75%, V 18%"}, {"frequency_cm-1": 364, "symmetry": "Ag", "relative_intensity": null, "raman_active": true, "kinetic_energy": "V 64%, O 28%"}, {"frequency_cm-1": 374, "symmetry": "Au", "relative_intensity": 65, "raman_active": false, "kinetic_energy": "O 78%"}, {"frequency_cm-1": 383, "symmetry": "Au", "relative_intensity": 47, "raman_active": false, "kinetic_energy": "O 61%, V 29%"}, {"frequency_cm-1": 405, "symmetry": "Ag", "relative_intensity": null, "raman_active": true, "kinetic_energy": "O 86%"}, {"frequency_cm-1": 420, "symmetry": "Au", "relative_intensity": 17, "raman_active": false, "kinetic_energy": "O 97%"}, {"frequency_cm-1": 435, "symmetry": "Ag", "relative_intensity": null, "raman_active": true, "kinetic_energy": "O 87%"}, {"frequency_cm-1": 458, "symmetry": "Au", "relative_intensity": 66, "raman_active": false, "kinetic_energy": "O 93%", "motion": "stretches V–O"}, {"frequency_cm-1": 475, "symmetry": "Ag", "relative_intensity": null, "raman_active": true, "kinetic_energy": "O 91%", "motion": "stretches V–O"}, {"frequency_cm-1": 490, "symmetry": "Au", "relative_intensity": 100, "raman_active": false, "kinetic_energy": "O 76%, V 23%", "motion": "stretches V–O"}, {"frequency_cm-1": 498, "symmetry": "Ag", "relative_intensity": null, "raman_active": true, "kinetic_energy": "O 96%", "motion": "stretches V–O"}, {"frequency_cm-1": 553, "symmetry": "Au", "relative_intensity": 95, "raman_active": false, "kinetic_energy": "O 86%", "motion": "stretches V–O"}, {"frequency_cm-1": 586, "symmetry": "Au", "relative_intensity": 75, "raman_active": false, "kinetic_energy": "O 84%", "motion": "stretches V–O"}, {"frequency_cm-1": 603, "symmetry": "Ag", "relative_intensity": null, "raman_active": true, "kinetic_energy": "O 93%", "motion": "stretches V–O"}, {"frequency_cm-1": 635, "symmetry": "Ag", "relative_intensity": null, "raman_active": true, "kinetic_energy": "O 86%", "motion": "stretches V–O"}, {"frequency_cm-1": 693, "symmetry": "Au", "relative_intensity": 43, "raman_active": false, "kinetic_energy": "O 94%", "motion": "stretches V–O"}, {"frequency_cm-1": 712, "symmetry": "Ag", "relative_intensity": null, "raman_active": true, "kinetic_energy": "O 95%", "motion": "stretches V–O"}]}, "structure": {"cell": {"a": 4.896, "b": 4.982, "c": 5.366, "alpha": 62.64, "beta": 64.54, "gamma": 61.33}, "sites": [["Ni", "2i", 0.1519, 0.148, 0.0522], ["V", "2i", 0.3571, 0.3385, 0.4433], ["O", "2i", 0.0723, 0.4438, 0.2618], ["O", "2i", 0.265, 0.9367, 0.7364], ["O", "2i", 0.4596, 0.7284, 0.2599]], "relaxed_in": "r²SCAN+U (U = 2.4 eV on Ni and 1 eV on V)", "starting_structure": "a calculated one from the Materials Project"}, "ground_state": {"method": "r²SCAN+U", "program": "dft", "energy_above_hull_meV_per_atom": 12, "magnetic_order": "antiferromagnetic"}, "notes_on_the_results": {"notes": ["The second strongest line, at 553 cm⁻¹, is 95% as strong as the strongest, so a small error could make them change places.", "The Born charges, as means over directions and each element's atoms, are 2.33 for Ni, 4.88 for V and −2.40 for O. A line's dipole needn't follow from the mean Born charges, since their principal values run from 3.43 to 6.24 for V and from −4.16 to −1.19 for O.", "The remaining notes are on the crystal's structure and ground state.", "The crystal's relaxation began in space group P1 with 10 atoms in the primitive cell, and ended within 0.03 Å of the higher symmetry of space group P-1."]}, "run_times": {"this_property": ["r²SCAN+U finite-difference Γ-point phonons with their ground state (20 atoms, 120 k-points, spin-polarised): 8.4 min on 16 vCPUs (AMD EPYC).", "r²SCAN+U single point with Berry-phase polarisation, 31 runs (20 atoms, 280 k-points, spin-polarised): 21 s to 2.5 min each on 16 vCPUs, summing to 36 min.", "HSE06 single point (20 atoms, 48 k-points, spin-polarised): 8.6 min on 16 vCPUs (AMD EPYC).", "HSE06 DFPT permittivity and Born charges with their ground state (20 atoms, 48 k-points, further k-points of its own for the field's response, spin-polarised): 13 min on 32 vCPUs (Intel Xeon).", "Together these used 21 vCPU-hours."]}}